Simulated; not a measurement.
{"formula": "Tl3PO4", "space_group": "P6_3", "property": "relaxed structure and formation energy", "method": {"name": "r²SCAN", "program": "our DFT code", "known_error": "On oxides and halides in our tests, it missed measured formation enthalpies by 0.07 eV per atom and volumes by 1% on average. Its competing phases and elements may have used any of our builds. Put on one zero, their energies agreed within 0.13 meV per atom in nine of ten, but about one magnetic run in fifty ended in another state."}, "notes": ["A learned potential took the relaxation's first steps, and DFT finished it. No distortion of lower symmetry was looked for, except any that an order of spins or orbitals brings, so the crystal may be unstable against one.", "The values with spin–orbit coupling rest on a further run, with no atom moved. All the others leave it out. In our tests on six compounds, our DFT code and VASP differed by 0.01 eV per atom on average in the coupling's effect on the formation energy.", "The hull is built from a list of measured and predicted phases of these elements, in the same method. Most of those were relaxed by a learned potential and then loosely by DFT, which in a few left the potential's cell as it was.", "Without spin–orbit coupling, which lowers free atoms of Tl, Pb, Bi and Po, the cohesive energy is too high.", "A label such as O1 counts that element's sites, in the structure's order.", "The formation energy is relative to hcp Tl, black P (measured enthalpies usually start from red P or else from white P, which lies higher) and O₂ molecules.", "Our list of phases has no other structure of this formula, so none was compared.", "The gap in r²SCAN is typically 20 to 30% too narrow, by our tests.", "With spin–orbit coupling a gap in r²SCAN is usually too narrow, so it needn't be nearer the real one than the gap without."], "values": {"formation_energy_eV_per_atom": -1.68, "energy_above_hull_meV_per_atom": 0, "cohesive_energy_eV_per_atom": 4.31, "band_gap_eV": 2.97, "gap_is_direct": false, "least_direct_gap_eV": 3.17, "density_g_per_cm3": 7.34, "volume_Å3_per_atom": 20.02, "magnetic_order": "none", "formation_energy_with_spin_orbit_eV_per_atom": -1.622, "band_gap_with_spin_orbit_eV": 2.81, "least_direct_gap_with_spin_orbit_eV": 3.07, "dimensions_of_bonding": 3, "is_polar": true, "nearest_neighbours_Å": {"P–O": 1.54, "Tl–O": 2.52}, "neighbours": {"Tl": "3 O (1 at 2.52, 1 at 2.54 and 1 at 2.56 Å) [TlO₃ trigonal pyramid]", "P": "4 O (3 at 1.54 and 1 at 1.57 Å)", "O1": "1 P at 1.57 Å and 3 Tl at 2.56 Å", "O2": "1 P at 1.54 Å and 2 Tl at 2.52 and 2.54 Å"}, "shortest_distances_of_other_pairs_Å": {"Tl–Tl": 3.75}, "lowest_mixture_of_other_formulas": [{"formula": "TlPO3", "space_group": "P-42_1c", "share_of_atoms": 0.625, "formation_energy_eV_per_atom": -1.987, "structure_is_from": "the Materials Project"}, {"formula": "Tl2O", "space_group": "R-3m", "share_of_atoms": 0.375, "formation_energy_eV_per_atom": -0.664, "structure_is_from": "the Materials Project"}], "energy_above_that_mixture_meV_per_atom": -190}, "structure": {"cell": {"a": 8.527, "c": 5.088}, "sites": [["Tl", "6c", 0.0904, 0.3594, 0], ["P", "2b", "1/3", "2/3", 0.4871], ["O", "2b", "1/3", "2/3", 0.1794], ["O", "6c", 0.1383, 0.5374, 0.5829]], "relaxed_in": "r²SCAN", "before_relaxation": {"source": "a calculated one from the Materials Project", "space_group": "P6_3", "cell": {"a": 8.465, "c": 5.106}, "sites": [["Tl", "6c", 0.0935, 0.3576, 0], ["P", "2b", "1/3", "2/3", 0.4929], ["O", "2b", "1/3", "2/3", 0.1871], ["O", "6c", 0.1369, 0.5392, 0.5893]]}}, "notes_on_the_results": {"notes": ["Through its 3 O, Tl shares corners with 4 Tl (Tl–O–Tl 108 to 115°) and 3 P. Through its 4 O, P shares corners with 9 Tl.", "The relaxed crystal is itself among the listed phases, one from the Materials Project, and the Materials Project or the COD lists a sample in its space group.", "No moments survive from a start with parallel spins.", "The band gap is indirect, from a point near k = (0.28, 0.1, 0) to Γ. At their nearest, the two edges' k-points lie 0.29 Å⁻¹ apart. The least direct gap lies at Γ. Here k is in the reciprocal axes of the conventional cell."]}, "run_times": {"relaxation_and_ground_state": ["Our DFT code, r²SCAN single point, 3 runs (16 atoms): from 14 s (36 k-points) to 26 s (45 k-points, spin-polarised) on 4 vCPUs (AMD EPYC), summing to 63 s.", "Our DFT code, r²SCAN relaxation (16 atoms, 45 k-points, 7 steps): 33 s on 4 vCPUs (AMD EPYC).", "Our DFT code, r²SCAN single point with band energies (16 atoms, 45 k-points, bands at 53 k-points): 12 s on 16 vCPUs (AMD EPYC).", "Our DFT code, r²SCAN single point with band energies, 2 runs (16 atoms, 45 k-points): 28 s (bands at 35 k-points) and 29 s (bands at 38 k-points) on 4 vCPUs (AMD EPYC).", "Our DFT code, r²SCAN+SOC single point with band energies, 2 runs (16 atoms, 36 k-points): 16 s (bands at 11 k-points) and 19 s (with a search for the band edges over many further k-points) on 16 vCPUs (AMD EPYC).", "Together these used 23 vCPU-minutes."]}}